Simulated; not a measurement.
{"formula": "CdZnTe2", "space_group": "P3m1", "property": "point defect", "of": {"defect": "N on Te's site", "site": ["Te", "1b", "1/3", "2/3", 0.8508]}, "method": {"name": "r²SCAN+rVV10 supercell at one k-point, searched from several starting structures in PBEsol, corrected for its size, and set against HSE06's band edges", "program": "VASP 6.6.1, with our DFT code for the band edges and the permittivity, and pydefect 0.10.1 for the correction", "known_error": "Twenty-four acceptors' levels were 0.26 eV from measured ones on average, and mostly too deep; formation energies were 0.5 eV off for Schottky and Frenkel pairs, nearly all in halides, and a like calculation of neutral oxygen vacancies was 0.8 eV off."}, "notes": ["Charges from +1 to −1 were calculated, in a supercell of 48 atoms whose images lie 11.5 Å apart. There, at one mean-value k-point, away from Γ, VASP relaxed eleven defect structures with PBEsol, and then, with r²SCAN+rVV10, the best at each charge that the defect held. A relaxation stops, often at its first step in the second functional, once it is predicted to gain under 4 meV more in the first or 8 meV in the second, and that gain is counted. One that runs out of steps may have up to 50 meV left. The size correction (after Kumagai and Oba) uses a static permittivity of 10.1 to 10.5 by axis. Of two sites it is on the one that is lowest at a charge of −1, by 0.31 eV in PBEsol. Its other charges were started only there, and on another site its levels may differ.", "N₂ is taken as no richer than at 1000 K and 1 bar, and all else is at 0 K.", "Only the nearest neighbours are listed, so longer bonds may be left out.", "The remaining notes are on the crystal's structure and ground state.", "The gap in r²SCAN+rVV10 is typically 20 to 30% too narrow, by our tests.", "With spin–orbit coupling a gap in r²SCAN+rVV10 is usually too narrow, so it needn't be nearer the real one than the gap without."], "caution": "Some of these results are doubtful; see the notes after them.", "values": {"host_band_gap_eV": 1.69, "stable_charges": [0, -1], "transition_levels": [{"charges": "0/-1", "above_valence_band_eV": 0.08, "below_conduction_band_eV": 1.61, "kind": "shallow acceptor"}], "formation_energy_with_fermi_level_at_valence_band_top_eV": {"0": 2.82, "-1": 2.9}, "formation_energy_with_fermi_level_in_mid_gap_eV": 2.06, "growth_for_these_energies": {"favours_the_defect": "most", "chemical_potentials_from_elements_at_0_K_eV": {"N": -1.03, "Te": -1.03}, "in_equilibrium_with": ["the phases into which the crystal would decompose, in its place", "elemental Cd", "N₂ gas at 1000 K and 1 bar", "solid CdTe from the Materials Project"]}}, "structure": {"cell": {"a": 4.434, "c": 7.355}, "sites": [["Cd", "1a", 0, 0, 0], ["Zn", "1b", "1/3", "2/3", 0.4924], ["Te", "1a", 0, 0, 0.3819], ["Te", "1b", "1/3", "2/3", 0.8508]], "relaxed_in": "r²SCAN+rVV10", "starting_structure": "a calculated one from the Alexandria database"}, "ground_state": {"method": "r²SCAN+rVV10", "program": "our DFT code", "energy_above_hull_meV_per_atom": 25, "magnetic_order": "none"}, "notes_on_the_results": {"notes": ["Aligned by the mean electrostatic potential, HSE06's valence-band top lies 0.23 eV below r²SCAN+rVV10's, and its conduction-band bottom 0.21 eV above r²SCAN+rVV10's, whose gap is 1.24 eV with the supercell's settings. These values leave out spin–orbit coupling, which narrows the ground state's gap by 0.27 eV. Unless it is said below, a deep level stays put while those edges move, so its depth changes by that edge's shift.", "The level (0/−1) is shallow: no deeper state of its hole was found by a search that began in PBEsol, and a hydrogen-like model with a calculated band mass of 0.62 free-electron masses binds it by roughly 0.08 eV.", "At a charge of −1, it has 1 Zn at 1.94 Å and 3 Cd at 2.19 Å, where Te had 1 Zn at 2.64 Å and 3 Cd at 2.79 Å, and one Zn atom has moved 0.7 Å towards the defect's site.", "These energies put the crystal 25 meV per atom above its competing phases of other formulas, which is within the functional's error, so it is taken as level with them, which narrows the chemical potentials' range or fixes them.", "With the Fermi level at the valence-band top, the formation energy is 4.18 eV at a charge of +1. By these runs that charge is never stable, and in a larger cell the defect may not keep it.", "The remaining notes are on the crystal's structure and ground state.", "Another structure of this formula, one from the Materials Project in space group I-42d, lies 22 meV per atom below the crystal."]}, "run_times": {"this_property": ["Our DFT code, r²SCAN single point, 2 runs (4 atoms): 3 s (75 k-points) and 6 s (375 k-points) on 4 vCPUs (AMD EPYC).", "Our DFT code, r²SCAN single point with band energies, 2 runs (4 atoms, 75 k-points): 4 s (bands at 7 k-points) and 7 s (bands at 68 k-points) on 4 vCPUs (AMD EPYC).", "Our DFT code, HSE06 single point (4 atoms, 144 k-points): 20 s on 16 vCPUs (AMD EPYC).", "Our DFT code, r²SCAN single point with band energies (4 atoms, 196 k-points, bands at 4 k-points): 6 s on 4 vCPUs (AMD EPYC).", "Our DFT code, r²SCAN DFPT Γ-point phonons, permittivity and Born charges with their ground state (4 atoms, 240 k-points, 756-point k-mesh for the density and further k-points of its own for the field's response): 38 s on 16 vCPUs (AMD EPYC).", "pydefect, finite-size charge corrections, 10 runs: 2 s each on 4 vCPUs (AMD EPYC), summing to 20 s.", "Its runs, timed or not, include those on the perfect crystal, and any on an element, but not those behind its hull of competing phases."]}}